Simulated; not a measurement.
{"formula": "CaLaAl2", "space_group": "Amm2", "property": "plasma frequency and Fermi velocity", "method": {"name": "r²SCAN", "program": "The DFT code and BoltzTraP2 26.3.1", "known_error": "In our tests on 28 metals, its plasma frequencies missed the measured ones by 13% in the median and were mostly too high, most of all in the magnets Fe and FeSn, at 1.7 and 2.6 times the measured."}, "notes": ["BoltzTraP2 interpolated the bands from 736 irreducible k-points. The sums over the Fermi surface are at 300 K, without spin–orbit coupling. The plasma frequency is Drude's, unscreened. All electrons are taken to have one mean free path λ, which isn't calculated. Correlations that make electrons heavier are left out."], "caution": "The crystal's structure or ground state is in some doubt; see the notes after the results.", "structure": {"cell": {"a": 4.39, "b": 4.614, "c": 11.593}, "sites": [["Ca", "2a", 0, 0, 0], ["La", "2b", 0.5, 0, 0.2806], ["Al", "2a", 0, 0, 0.7047], ["Al", "2b", 0.5, 0, 0.5739]], "relaxed_in": "r²SCAN", "starting_structure": "a calculated one from the Alexandria database"}, "values": {"plasma_frequency_eV": 2.46, "rms_fermi_velocity_1e5_m_per_s": 2.79, "resistivity_times_mean_free_path_1e-16_ohm_m2": 24.3, "lowest_plasma_frequency_eV": 2.05, "highest_plasma_frequency_eV": 2.76, "resistivity_times_mean_free_path_along_best_axis_1e-16_ohm_m2": 22.2, "resistivity_times_mean_free_path_along_worst_axis_1e-16_ohm_m2": 28.3}, "ground_state": {"method": "r²SCAN", "program": "dft", "energy_above_hull_meV_per_atom": 75, "magnetic_order": "none"}, "notes_on_the_results": {"notes": ["The plasma frequency is 2.76 eV along a, 2.51 along b and 2.05 along c, with a root mean square of 2.46. On their own k-mesh, these sums have 0.87 states per eV and atom at the Fermi level.", "The resistivity times λ is 22.2 × 10⁻¹⁶ Ω m² along a, 23.3 along b and 28.3 along c, with a harmonic mean of 24.3.", "The remaining notes are on the crystal's structure and ground state.", "The crystal's relaxation moved far from the starting structure."]}, "run_times": {"this_property": ["r²SCAN single point with band energies, 4 runs (4 atoms, 420 k-points): from 11 s (bands at 125 k-points) to 27 s (bands at 320 k-points) on 4 vCPUs (AMD EPYC), summing to 68 s.", "r²SCAN single point with band energies (4 atoms, 420 k-points, bands at 736 k-points): 8 s on 16 vCPUs (AMD EPYC).", "BoltzTraP2, band interpolation and Boltzmann transport, 3 runs (4 atoms, 5 bands): from 3 s (125 irreducible k-points) to 4 s (736 irreducible k-points) on 4 vCPUs (AMD EPYC), summing to 10 s.", "Together these used 7.3 vCPU-minutes."]}}